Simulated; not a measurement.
{"formula": "S", "space_group": "P3_221", "property": "Bader charges", "method": {"name": "r²SCAN+rVV10, with Bader's analysis of the density", "program": "our DFT code", "known_error": "In our tests on over 100 crystals, our DFT code's and VASP's mean charges of an element differed by 0.01 e in the median, and by about 0.3 e at most, in perchlorates, where our DFT code's match a calculation with all the electrons."}, "notes": ["A Bader charge is not an oxidation state: in a salt it's usually smaller, and in an alloy it also counts how the atoms share the space.", "Our own script averages the atoms' charges, and gives any maximum of the density on a bond between two like atoms of a non-metal or metalloid to those atoms.", "The remaining notes are on the crystal's structure and ground state.", "Another structure of this formula, a measured one (COD 9011362) in space group Fddd, made of separate S₈ molecules, lies 22 meV per atom below the crystal.", "The gap in r²SCAN+rVV10 is typically 20 to 30% too narrow, by our tests."], "values": {"mean_charges_e": {"S": 0.0}, "mean_basin_volumes_Å3": {"S": 23.8}}, "structure": {"cell": {"a": 7.526, "c": 4.368}, "sites": [["S", "3a", 0.1132, 0, "2/3"], ["S", "6c", 0.234, 0.6888, 0.0953]], "relaxed_in": "r²SCAN+rVV10", "starting_structure": "a calculated one from the Materials Project"}, "ground_state": {"method": "r²SCAN+rVV10", "program": "our DFT code", "energy_above_hull_meV_per_atom": 22, "magnetic_order": "none"}, "run_times": {"this_property": ["Our DFT code, r²SCAN+rVV10 single point with Bader charges (9 atoms, 243 k-points): 12 s on 4 vCPUs (AMD EPYC)."]}}